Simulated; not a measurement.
{"formula": "C11H16Cl3N5Pd", "space_group": "P-1", "property": "point defect", "of": {"defect": "S on Cl's site", "site": ["Cl", "2i", 0.0538, 0.889, 0.7851]}, "method": {"name": "DD-RSH-CAM supercell at one k-point, with the atoms held where r²SCAN+rVV10 left them after a search in PBEsol, and corrected for its size", "program": "VASP 6.6.1, with our DFT code for the band gap and the permittivities, and pydefect 0.10.1 for the correction", "known_error": "Four deep acceptors' levels were 0.4 to 1.2 eV deeper than measured."}, "notes": ["VASP then ran DD-RSH-CAM on three of the defect's structures and on the perfect cell, with the atoms held. Those are the states that were stable in r²SCAN or might become so, and the hybrid hasn't tested any other charge. The valence-band top is the perfect cell's highest level, moved by r²SCAN's step from its k-point to the true top, and the gap of 5.8 eV is DD-RSH-CAM's by our DFT code. DD-RSH-CAM's share of exact exchange falls from 100% at short range to 32% at long range, which is the inverse of the crystal's electronic permittivity, and is half way between at 0.4 Å. Where a band edge is made of d levels whose shell isn't full, DD-RSH-CAM's gap can be far too wide: by 1 to 3 eV in the monoxides from MnO to NiO (Liu et al., 2020, J. Phys.: Condens. Matter 32, 015502). In our tests it is 0.7 eV too wide in TiO₂, whose shell is empty, and in LiCoO₂, whose cobalt has no moment, it is 6.5 eV where HSE06 gives 4.2.", "Only the nearest neighbours are listed, so longer bonds may be left out.", "The remaining notes are on the crystal's structure and ground state.", "In a crystal of molecules, the gap in r²SCAN+rVV10 was typically 35 to 45% narrower than by G₀W₀ in our tests."], "caution": "Some of these results are doubtful; see the notes after them.", "structure": {"cell": {"a": 8.2, "b": 8.446, "c": 11.504, "alpha": 79.25, "beta": 67.91, "gamma": 82.27}, "sites": [["Pd", "2i", 0.1022, 0.3167, 0.4334], ["C", "2i", 0.0083, 0.2031, 0.9653], ["C", "2i", 0.0507, 0.2225, 0.0675], ["C", "2i", 0.0933, 0.2885, 0.8464], ["C", "2i", 0.1764, 0.3273, 0.0528], ["C", "2i", 0.2137, 0.5765, 0.6358], ["C", "2i", 0.2132, 0.4005, 0.8312], ["C", "2i", 0.2547, 0.4183, 0.9352], ["C", "2i", 0.2668, 0.7812, 0.444], ["C", "2i", 0.3538, 0.8976, 0.1489], ["C", "2i", 0.378, 0.9776, 0.2492], ["C", "2i", 0.461, 0.9243, 0.8058], ["N", "2i", 0.0506, 0.5617, 0.6541], ["N", "2i", 0.1038, 0.803, 0.4496], ["N", "2i", 0.2973, 0.4944, 0.7135], ["N", "2i", 0.3174, 0.6767, 0.5346], ["N", "2i", 0.4004, 0.8562, 0.3515], ["H", "2i", -0.0138, 0.4863, 0.733], ["H", "2i", 0.088, 0.8803, 0.0228], ["H", "2i", 0.0835, 0.8863, 0.3799], ["H", "2i", 0.0711, 0.2626, 0.765], ["H", "2i", 0.2119, 0.3395, 0.1323], ["H", "2i", 0.2454, 0.8181, 0.1894], ["H", "2i", 0.2618, 0.0589, 0.2904], ["H", "2i", 0.3496, 0.5035, 0.9235], ["H", "2i", 0.3284, 0.9898, 0.0765], ["H", "2i", 0.3421, 1.0026, 0.8446], ["H", "2i", 0.4186, 0.5292, 0.7009], ["H", "2i", 0.4427, 0.6861, 0.5293], ["H", "2i", 0.4471, 0.8668, 0.733], ["H", "2i", 0.4737, 0.8241, 0.1039], ["H", "2i", 0.4732, 0.8301, 0.8817], ["H", "2i", 0.4835, 0.151, 0.6345], ["Cl", "2i", 0.0538, 0.889, 0.7851], ["Cl", "2i", 0.2847, 0.1676, 0.5342], ["Cl", "2i", 0.3294, 0.4635, 0.284]], "relaxed_in": "r²SCAN+rVV10", "starting_structure": "a measured one from the Crystallography Open Database"}, "values": {"host_band_gap_eV": 5.82, "stable_charges": [0, -1], "further_charges_may_be_stable": true, "transition_levels": [{"charges": "0/-1", "above_valence_band_eV": 3.25, "below_conduction_band_eV": 2.57}]}, "ground_state": {"method": "r²SCAN+rVV10", "program": "our DFT code", "energy_above_hull_meV_per_atom": 199, "magnetic_order": "none"}, "notes_on_the_results": {"notes": ["Charges from +1 to −1 were calculated, in a supercell of 144 atoms whose images lie 11.0 Å apart. There, at one mean-value k-point, away from Γ, VASP relaxed eleven defect structures with PBEsol, and then, with r²SCAN+rVV10, the best at each charge that the defect held. A relaxation stops, often at its first step in the second functional, once it is predicted to gain under 4 meV more in the first or 8 meV in the second, and that gain is counted. One that runs out of steps may have up to 50 meV left. The size correction (after Kumagai and Oba) uses a static permittivity of 3.1 to 4.5 by axis. Of three sites it is on the one that is lowest at a charge of −1, by 0.76 and 0.80 eV in PBEsol. Its other charges were started only there, and on another site its levels may differ.", "A charge of +1 isn't counted, since its last carriers may belong to the host, and stay near the defect only in so small a cell. But it may be a real state of the defect.", "As the Fermi level rises through the gap, the defect's charge seems to go from +1 to 0, then −1. (+1/0) isn't settled, and came out 0.61 eV above the valence-band top and 5.21 eV below the conduction-band bottom. (0/−1) lies 3.25 eV above the valence-band top and 2.57 eV below the conduction-band bottom.", "Counting from the valence-band top, the study from r²SCAN+rVV10's energies, in HSE06's gap of 3.9 eV, has (0/−1) at 2.22 eV. That puts (0/−1) 1.64 eV below HSE06's conduction-band bottom.", "At a charge of −1, it has 1 C at 1.73 Å, where Cl had 1 C at 1.74 Å. At a charge of 0, with one unpaired electron and 44% of the atoms' spin on one S, it has 1 C at 1.70 Å, where Cl had 1 C at 1.74 Å. At a charge of +1, it has 1 C at 1.67 Å, where Cl had 1 C at 1.74 Å.", "At a charge of +1, DD-RSH-CAM leaves a force of 1.8 eV/Å, net of any in the perfect cell, on an atom, so that state might gain up to some tenths of an eV by relaxing.", "The remaining notes are on the crystal's structure and ground state.", "Its volume ends 7% smaller than in the measured structure from which it began. The calculation leaves out thermal and zero-point expansion."]}, "run_times": {"this_property": ["Our DFT code, r²SCAN DFPT permittivity and Born charges with their ground state (72 atoms, 24 k-points, further k-points of its own for the field's response): 71 s on 16 vCPUs (Intel Xeon).", "Our DFT code, RPA@r²SCAN dielectric matrix at one q-point with its ground state (72 atoms, 1 k-point, 3,018 empty bands, 100 eV screening cutoff): 2.7 min on 16 vCPUs (Intel Xeon).", "Our DFT code, DD-RSH-CAM single point (72 atoms, 12 k-points): 5.2 min on 32 vCPUs (Intel Xeon).", "Our DFT code, DD-RSH-CAM's screened stand-in single point with band energies (72 atoms, 12 k-points, bands at 3 k-points): 6.7 min on 32 vCPUs (Intel Xeon).", "Our DFT code, r²SCAN single point, 2 runs (72 atoms): 17 s (18 k-points) and 48 s (72 k-points) on 16 vCPUs (Intel Xeon).", "Our DFT code, r²SCAN single point with band energies, 4 runs (72 atoms): from 16 s (36 k-points, bands at 4 k-points) to 73 s (18 k-points, bands at 60 k-points) on 16 vCPUs, summing to 3.2 min.", "Our DFT code, HSE06 single point with band energies (72 atoms, 12 k-points, bands at 3 k-points): 5.2 min on 32 vCPUs (Intel Xeon).", "Our DFT code, r²SCAN DFPT Γ-point phonons, permittivity and Born charges with their ground state (72 atoms, 24 k-points, further k-points of its own for the field's response): 7.3 min on 16 vCPUs (Intel Xeon).", "pydefect, finite-size charge corrections, 13 runs: 2 to 3 s each on 4 vCPUs, summing to 29 s.", "Its runs, timed or not, include those on the perfect crystal, and the semilocal search for the defect's structures."]}}